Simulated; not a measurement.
{"formula": "Mo0.95Zr0.05Se2", "space_group": "R3m", "property": "random alloy", "of": {"alloy": "Mo1-xZrxSe2", "x": 0.05}, "method": {"name": "r²SCAN+rVV10 on a special quasirandom cell of 60 atoms, at 0 K and without the entropy of mixing", "program": "The DFT code, and icet 4.0 for the arrangement", "known_error": "We have no test on such alloys, and in our tests on eight alloys of two metals, the mixing energy missed the measured or fitted one by 17 meV per atom on average, and by 48 in Cu–Au."}, "notes": ["In our tests two codes' mixing energies differed by up to 1.3 meV per atom, which here would be 0.08 eV in the interaction parameter.", "The cell holds a single Zr atom, so it shows an isolated impurity and no clusters.", "The distances are means over each shared site's 6 nearest atoms.", "The formation energy is relative to bcc Mo, ω-Zr (lower in r²SCAN+rVV10 than its usual form) and trigonal Se."], "caution": "Some of these results are doubtful; see the notes after them.", "values": {"mixing_energy_meV_per_atom": 15.1, "interaction_parameter_eV_per_shared_site": 0.952, "formation_energy_eV_per_atom": -0.771, "net_spin_moment_μB_per_atom": 0.0, "density_g_per_cm3": 6.77, "volume_Å3_per_atom": 20.73, "volume_above_vegards_law_percent": -0.7, "mean_nearest_neighbour_distances_Å": {"Mo–Se": 2.53, "Zr–Se": 2.64}}, "structure": {"cell": {"a": 3.336, "c": 19.356}, "sites": [[{"Mo": 0.95, "Zr": 0.05}, "3a", 0, 0, 0], ["Se", "3a", 0, 0, 0.2482], ["Se", "3a", 0, 0, 0.4185]], "relaxed_in": "r²SCAN+rVV10", "starting_structure": "one between the relaxed MoSe2 and ZrSe2, both begun in the structure of MoSe2, which is a calculated one from the Open Quantum Materials Database"}, "ground_state": {"method": "r²SCAN+rVV10", "program": "dft", "energy_above_hull_meV_per_atom": 24}, "notes_on_the_results": {"notes": ["The cell has no gap in r²SCAN+rVV10, so HSE06 wasn't run.", "By a learned potential, ZrSe2 would distort in this structure and gain 2 meV per atom. Its energy and volume leave that out, while the alloy's cell was free to distort, so the mixing energy may be too low, and the departure from Vegard's law may be the distortion's.", "Among measured and predicted phases the hull is of MoSe2 (R3m) and ZrSe2 (P-3m1), and lies 9 meV per atom below the end members in this structure, from which the mixing energy is taken.", "The mixing energy takes the end members on the cell's own k-points, and would be 15.1 meV per atom with them on their usual meshes. In our tests on small cells of metals, the k-points left errors of up to 4 meV per atom in the mixing energy.", "Neither end member was found to have moments, and the cell was started with parallel spins on Zr. Another cell, which was started without spin, gave a mixing energy of 15.1 meV per atom, at x = 0.05. No other start was tried, so a lower state may exist.", "The cell ended with next to no moment.", "The structure is the supercell's average, in MoSe2's symmetry, and the atoms lie up to 0.13 Å from its sites. A learned potential took the relaxation's first steps, and DFT finished it."]}, "run_times": {"this_property": ["r²SCAN+rVV10 single point, 2 runs (3 atoms): 5 s (196 k-points, spin-polarised) and 56 s (1,920 k-points) on 4 vCPUs (AMD EPYC).", "r²SCAN+rVV10 relaxation, 3 runs (3 atoms): from 3 s (196 k-points, 2 steps) to 7 s (722 k-points, 4 steps) on 4 vCPUs (AMD EPYC), summing to 15 s.", "r²SCAN+rVV10 single point with band energies, 3 runs (3 atoms, 196 k-points): from 3 s (bands at 19 k-points) to 5 s (bands at 112 k-points) on 4 vCPUs (AMD EPYC), summing to 11 s.", "The learned potential PET-MAD, first guess at the structure, which DFT may not use (3 atoms): 11 s on 4 vCPUs (AMD EPYC).", "r²SCAN+rVV10 single point, 7 runs (3 atoms): from 6 s (196 k-points, light settings) to 61 s (1,920 k-points) on 4 vCPUs (AMD EPYC), summing to 1.8 min.", "r²SCAN+rVV10 single point, 4 runs (60 atoms): from 92 s (48 k-points) to 3.1 min (96 k-points) on 16 vCPUs (AMD EPYC), summing to 9.1 min.", "r²SCAN+rVV10 relaxation, 4 runs (3 atoms): from 9 s (196 k-points, 5 steps) to 12 s (500 k-points, 4 steps) on 4 vCPUs (AMD EPYC), summing to 42 s.", "r²SCAN+rVV10 relaxation, 3 runs (60 atoms, 3×3×3 k-mesh, 6 steps): from 3.3 min to 5.5 min (spin-polarised) on 16 vCPUs (AMD EPYC), summing to 13 min.", "r²SCAN+rVV10 single point with band energies, 3 runs (3 atoms, 338 k-points): from 8 s (bands at 31 k-points) to 11 s (bands at 181 k-points) on 4 vCPUs (AMD EPYC), summing to 28 s.", "The learned potential PET-OMat, relaxations of the shaken end members, with the choice of their supercell (60 atoms): 2.1 min on 4 vCPUs (AMD EPYC).", "icet and the learned potential PET-OMat, search for a special quasirandom structure, and its relaxation to start DFT from (60 atoms): 49 s on 4 vCPUs (AMD EPYC).", "Together these used 6.4 vCPU-hours.", "Its runs, timed or not, include those on its pure end members."]}}